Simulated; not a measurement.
{"formula": "RbI", "space_group": "Fm-3m", "property": "relaxed structure and ground state", "method": {"name": "PBEsol", "program": "VASP 6.6.1", "in_general": "The crystal is relaxed with density functional theory in VASP, a plane-wave PAW code, using PBEsol, a GGA functional, with spin. DFT starts from a learned potential's guess (PET-MAD or PET-OMat) where that lies near the starting structure, and from the starting structure too where the guess goes far. A few collinear magnetic orders are tried wherever a moment survives, and the relaxation keeps the starting symmetry unless such an order lowers it. All this is at 0 K, for perfectly ordered crystals, without zero-point energy, spin–orbit coupling, a Hubbard U or long-range dispersion forces. VASP gives the energies, forces and stresses, and our own optimiser moves the atoms and the cell, with the stress corrected for the finite cutoff.", "caveats": ["Spin–orbit coupling, which is left out, may narrow this gap. In our tests on 207 iodides, pooled over methods from PBE and r²SCAN to hybrids and G₀W₀, it took 0.2 eV off the gap in the median, and up to 0.5."]}, "structure": {"cell": {"a": 7.297}, "sites": [["Rb", "4a", 0, 0, 0], ["I", "4b", 0.5, 0.5, 0.5]], "relaxed_in": "PBEsol", "starting_structure": "a measured one from the Crystallography Open Database", "before_relaxation": {"space_group": "Fm-3m", "cell": {"a": 7.329}, "sites": [["Rb", "4a", 0, 0, 0], ["I", "4b", 0.5, 0.5, 0.5]]}}, "values": {"volume_Å3_per_atom": 48.56, "density_g_per_cm3": 3.63, "formation_energy_eV_per_atom": -1.479, "band_gap_eV": 3.79, "least_direct_gap_eV": 3.79, "magnetic_order": "none"}, "measured": ["Measured at an unlisted temperature: a = 7.342 Å (Wyckoff, Crystal Structures, volume 1, 1963; COD 9008710). The relaxed volume is 1.8% smaller.", "The calculation began from the structure of COD 9009738 (the Crystallography Open Database).", "That cell is probably in kX units, and so 0.2% too short, which makes its volume 0.6% too small."], "notes_on_the_results": {"notes": ["Relaxed RbI: space group Fm-3m, 2 atoms in the primitive cell, 48.56 Å³ per atom, 3.63 g/cm³", "Neighbours: Rb has 6 I at 3.65 Å [RbI₆ octahedron]. I has 6 Rb at 3.65 Å.", "Formation energy: −1.479 eV per atom, from bcc Rb (space group Im-3m) and solid I₂ (space group Cmce).", "Magnetism: no moments survive from a start with parallel spins.", "Band gap (PBEsol): 3.79 eV, direct, at Γ. Spin–orbit coupling, which is left out, may narrow this gap. In our tests on 207 iodides, pooled over methods from PBE and r²SCAN to hybrids and G₀W₀, it took 0.2 eV off the gap in the median, and up to 0.5."]}, "run_times": {"this_calculation": ["VASP, PBEsol single point (2 atoms, 4×4×4 k-mesh, spin-polarised, light settings): 11 s on 16 vCPUs (Intel Xeon).", "The learned potential PET-OMat, finite-difference Hessian to precondition DFT's relaxation, 2 runs (2 atoms): 6 s each on 4 vCPUs (AMD EPYC).", "VASP, PBEsol relaxation, 2 runs (2 atoms): 22 s (6×6×6 k-mesh, 3 steps) and 24 s (4×4×4 k-mesh, 4 steps) on 16 vCPUs.", "VASP, PBEsol single point with band energies (2 atoms, 5×5×5 k-mesh, bands at 31 k-points): 10 s on 16 vCPUs (Intel Xeon).", "Together these used 19 vCPU-minutes."]}}